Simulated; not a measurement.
{"formula": "Sc4RuAl", "space_group": "C2/c", "property": "relaxed structure and formation energy", "method": {"name": "r²SCAN", "program": "dft", "known_error": "On alloys and other crystals with few anions or none in our tests, it missed measured formation enthalpies by 0.05 eV per atom and volumes by 1.5% on average. Its competing phases and elements may have used any of our builds. Put on one zero, their energies agreed within 0.13 meV per atom in nine of ten, but about one magnetic run in fifty ended in another state."}, "notes": ["A learned potential took the relaxation's first steps, and DFT finished it. No distortion of lower symmetry was looked for, except any that an order of spins or orbitals brings, so the crystal may be unstable against one.", "The hull is built from a list of measured and predicted phases of these elements, in the same method. Most of those were relaxed by a learned potential and then loosely by DFT, which in a few left the potential's cell as it was.", "In our tests the cohesive energies of 22 transition metals missed by 0.4 eV per atom on average, and a compound carries its elements' errors in proportion.", "The states at the Fermi level are averaged over about 0.1 eV.", "A label such as Sc1 counts that element's sites, in the structure's order.", "The formation energy is relative to hcp Sc (ferromagnetic in r²SCAN, unlike the real metal; the moments lower that metal by about 40 meV per Sc atom), hcp Ru and fcc Al."], "caution": "Some of these results are doubtful; see the notes after them.", "values": {"formation_energy_eV_per_atom": -0.341, "energy_above_hull_meV_per_atom": 100, "cohesive_energy_eV_per_atom": 4.67, "band_gap_eV": 0.0, "states_at_fermi_level_per_eV_per_atom": 0.95, "unenhanced_sommerfeld_coefficient_mJ_per_K2_per_mol_of_atoms": 2.25, "density_g_per_cm3": 3.92, "volume_Å3_per_atom": 21.76, "magnetic_order": "none", "dimensions_of_bonding": 3, "is_polar": false, "nearest_neighbours_Å": {"Sc–Ru": 2.59, "Sc–Al": 2.94}, "neighbours": {"Sc1": "2 Ru at 2.59 and 2.64 Å (67° apart), 2 Al at 2.94 and 3.05 Å and 8 Sc at 3.14 to 3.52 Å", "Sc2": "2 Ru at 2.75 and 2.85 Å, 3 Al (1 at 2.94, 1 at 3.08 and 1 at 3.62 Å) and 8 Sc at 3.22 to 3.52 Å", "Ru": "8 Sc at 2.59 to 2.85 Å and 2 Ru at 2.88 Å", "Al": "10 Sc (8 at 2.94 to 3.08 and 2 at 3.62 Å)"}, "lowest_mixture_of_other_formulas": [{"formula": "Sc2Al", "space_group": "P6_3/mmc", "share_of_atoms": 0.5, "formation_energy_eV_per_atom": -0.376, "structure_is_from": "the Materials Project"}, {"formula": "Sc2Ru", "space_group": "I4/mmm", "share_of_atoms": 0.5, "formation_energy_eV_per_atom": -0.506, "structure_is_from": "OQMD"}], "energy_above_that_mixture_meV_per_atom": 100}, "structure": {"cell": {"a": 8.015, "b": 11.871, "c": 5.755, "beta": 107.47}, "sites": [["Sc", "8f", 0.1076, 0.1703, 0.0473], ["Sc", "8f", 0.2112, 0.4199, 0.3926], ["Ru", "4e", 0, 0.0021, 0.25], ["Al", "4e", 0, 0.6256, 0.25]], "relaxed_in": "r²SCAN", "before_relaxation": {"source": "a guess, made by putting other elements into a known structure and scaling its cell", "space_group": "C2/c", "cell": {"a": 8.07, "b": 12.022, "c": 5.684, "beta": 107.28}, "sites": [["Sc", "8f", 0.1073, 0.1686, 0.0474], ["Sc", "8f", 0.2231, 0.4248, 0.3923], ["Ru", "4e", 0, 0.0003, 0.25], ["Al", "4e", 0, 0.6256, 0.25]]}}, "notes_on_the_results": {"notes": ["Another structure of this formula, one from Alexandria in space group F-43m, lies 72 meV per atom below the crystal. That structure has a formation energy of −0.413 eV per atom and 20.7 Å³ per atom, and is listed with 24 atoms in its primitive cell. On its own mesh of k-points, that structure's gap is zero in r²SCAN.", "No lower state came from starting with parallel or opposed spins. The first, coarse run had moments, which died in the relaxation."]}, "run_times": {"relaxation_and_ground_state": ["The learned potential PET-MAD, first guess at the structure, which DFT may not use (12 atoms): 11 s on 4 vCPUs (AMD EPYC).", "r²SCAN single point, 2 runs (12 atoms): 15 s (150 k-points, light settings) and 35 s (36 k-points, spin-polarised) on 4 vCPUs.", "r²SCAN single point, 17 runs (12 atoms): from 8 s to 32 s (both of those: 150 k-points, spin-polarised, light settings) on 16 vCPUs (AMD EPYC), summing to 4.5 min.", "r²SCAN relaxation, 2 runs (12 atoms, 150 k-points, spin-polarised, 8 steps): 35 to 55 s each on 16 vCPUs.", "r²SCAN single point with band energies (12 atoms, 200 k-points, bands at 286 k-points): 14 s on 16 vCPUs (AMD EPYC).", "Together these used 1.7 vCPU-hours."]}}